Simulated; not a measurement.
{"formula": "LaOsSi", "space_group": "P4/nmm", "property": "plasma frequency and Fermi velocity", "method": {"name": "r²SCAN", "program": "The DFT code and BoltzTraP2 26.3.1", "known_error": "In our tests on 28 metals, its plasma frequencies missed the measured ones by 13% in the median and were mostly too high, most of all in the magnets Fe and FeSn, at 1.7 and 2.6 times the measured."}, "notes": ["BoltzTraP2 interpolated the bands from 360 irreducible k-points. The sums over the Fermi surface are at 300 K, without spin–orbit coupling. The plasma frequency is Drude's, unscreened. All electrons are taken to have one mean free path λ, which isn't calculated. Correlations that make electrons heavier are left out."], "structure": {"origin_choice": 2, "cell": {"a": 4.254, "c": 7.223}, "sites": [["La", "2c", 0.25, 0.25, 0.3137], ["Os", "2a", 0.75, 0.25, 0], ["Si", "2c", 0.25, 0.25, 0.8361]], "relaxed_in": "r²SCAN", "starting_structure": "a calculated one from the Open Quantum Materials Database"}, "values": {"plasma_frequency_eV": 3.53, "rms_fermi_velocity_1e5_m_per_s": 3.74, "resistivity_times_mean_free_path_1e-16_ohm_m2": 15.6, "lowest_plasma_frequency_eV": 3.36, "highest_plasma_frequency_eV": 3.83, "resistivity_times_mean_free_path_along_best_axis_1e-16_ohm_m2": 13.0, "resistivity_times_mean_free_path_along_worst_axis_1e-16_ohm_m2": 17.4}, "ground_state": {"method": "r²SCAN", "program": "dft", "energy_above_hull_meV_per_atom": 0, "magnetic_order": "none"}, "notes_on_the_results": {"notes": ["The plasma frequency is 3.36 eV in the ab plane and 3.83 along c, with a root mean square of 3.53. On their own k-mesh, these sums have 0.74 states per eV and atom at the Fermi level.", "The resistivity times λ is 17.4 × 10⁻¹⁶ Ω m² in the ab plane and 13.0 along c, with a harmonic mean of 15.6."]}, "run_times": {"this_property": ["r²SCAN single point with band energies, 2 runs (6 atoms, 384 k-points): 7 s (bands at 72 k-points) and 8 s (bands at 160 k-points) on 4 vCPUs (AMD EPYC).", "r²SCAN single point with band energies, 3 runs (6 atoms, 384 k-points): from 6 s (bands at 360 k-points) to 12 s (bands at 320 k-points) on 16 vCPUs (Intel Xeon), summing to 25 s.", "BoltzTraP2, band interpolation and Boltzmann transport, 3 runs (6 atoms, 5 bands): from 3 s (72 irreducible k-points) to 4 s (360 irreducible k-points) on 4 vCPUs (AMD EPYC), summing to 11 s.", "Together these used 8.4 vCPU-minutes."]}}